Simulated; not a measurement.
{"formula": "CdSiP2", "space_group": "I-42d", "property": "the gap in a hybrid made for molecules, with unscreened exchange at long range", "method": {"name": "a long-range corrected hybrid, starting from the crystal as relaxed in r²SCAN", "program": "dft", "settings": {"hybrid": "LC-wPBE"}, "run_in": "LC-ωPBE", "as_run": ["The DFT code calculated the crystal as relaxed in r²SCAN, with no atom moved, in LC-ωPBE, which has no exact exchange at short range and 100% at long range, on PBE."], "in_general": "CAM-B3LYP (Yanai et al., 2004) and LC-ωPBE (Vydrov and Scuseria, 2006) lack a crystal's screening. Spin–orbit coupling and zero-point motion are left out. Allowing for those, in our tests CAM-B3LYP's gaps were 1 to 3 eV too wide in semiconductors and main-group oxides, and LC-ωPBE's 4 to 5, reaching 5 and 7 with partly filled d shells. CAM-B3LYP was within about 1 eV in alkali halides and alkaline-earth fluorides. The DFT code gives the levels and the moments. Our own scripts find the band edges, taking levels between the k-mesh's points from a like hybrid of shorter range."}, "notes": ["The DFT code calculated the crystal as relaxed in r²SCAN, with no atom moved, in LC-ωPBE, which has no exact exchange at short range and 100% at long range, on PBE."], "structure": {"cell": {"a": 5.696, "c": 10.476}, "sites": [["Cd", "4a", 0, 0, 0], ["Si", "4b", 0, 0, 0.5], ["P", "8d", 0.2963, 0.25, 0.125]], "relaxed_in": "r²SCAN", "starting_structure": "a calculated one from the Open Quantum Materials Database"}, "values": {"band_gap_by_LC-ωPBE_in_eV": 6.3}, "notes_on_the_results": {"notes": ["Band gap (LC-ωPBE): 6.30 eV, direct, at Γ. r²SCAN's own gap is 1.60 eV, and direct."]}, "run_times": {"this_calculation": ["LC-ωPBE single point (8 atoms, 75 k-points): 13 s on 16 vCPUs (AMD EPYC).", "The DFT code, double-range-separated hybrid single point with band energies (8 atoms, 75 k-points, bands at 3 k-points): 25 s on 16 vCPUs (AMD EPYC).", "Together these used 10 vCPU-minutes."]}}